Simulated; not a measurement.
{"formula": "Fe6Pd5Pt", "space_group": "Immm", "property": "magnetocrystalline anisotropy and orbital moments", "method": {"name": "r²SCAN with spin–orbit coupling, in the projected form, by second variation, summed by tetrahedra, without the spins' canting", "program": "dft", "known_error": "On 20 ferromagnetic metals in our tests, given their measured structures and orders, it had the measured easy direction for 16 and the anisotropy constant within a factor of two for 10, but another order can reverse its sign. r²SCAN has no unique form for spins that can tilt. On 60 random magnets with small cells, in the DFT code but with smearing, older PAW data and coarser k-meshes, the spin–orbit part in its multicollinear form, which we trust less, differed from the projected form's by a median of 21%, and had the other sign for 6."}, "notes": ["The anisotropy field is 2K/M, the magnetic hardness is √(K/μ₀M²), and the bound on the energy product is for a coercivity as large as that field.", "With so heavy an element, second variation can be a third off a self-consistent result.", "The anisotropy is for 0 K, and includes the dipolar energy. We haven't tested the orbital moments against measurements.", "An element's sites are numbered as they come in the structure.", "The remaining notes are on the crystal's structure and ground state.", "r²SCAN puts the magnetic metals Cr, Fe and Co too low in energy beside many of their compounds, so one that has been made can seem unstable, most of all where that element is among its competing phases.", "r²SCAN can give a metal moments that are too large, or that the real one lacks, and can choose the wrong order."], "values": {"anisotropy_constant_MJ_per_m3": 2.38, "anisotropy_energy_meV_per_magnetic_atom": 0.41, "easy_axis": "b", "direction_is_clear_of_the_k_point_error": true, "anisotropy_field_T": 4.0, "magnetic_hardness_parameter": 1.16, "bound_on_the_energy_product_kJ_per_m3": 444, "spin_magnetisation_T": 1.49, "orbital_moments_μB": {"spins along b": {"Fe1": 0.067, "Fe2": 0.064, "Pd1": 0.031, "Pd2": 0.034, "Pd3": 0.02, "Pt": 0.11}, "spins along c": {"Fe1": 0.063, "Fe2": 0.058, "Pd1": 0.031, "Pd2": 0.035, "Pd3": 0.028, "Pt": 0.103}}}, "structure": {"cell": {"a": 3.844, "b": 7.446, "c": 11.509}, "sites": [["Fe", "4g", 0, 0.2513, 0], ["Fe", "8l", 0, 0.2493, 0.3338], ["Pd", "2b", 0, 0.5, 0.5], ["Pd", "4i", 0, 0, 0.1657], ["Pd", "4j", 0.5, 0, 0.3313], ["Pt", "2c", 0.5, 0.5, 0]], "relaxed_in": "r²SCAN", "starting_structure": "a calculated one from the Alexandria database"}, "ground_state": {"method": "r²SCAN", "program": "dft", "energy_above_hull_meV_per_atom": 13, "magnetic_order": "ferromagnetic"}, "notes_on_the_results": {"notes": ["Spin–orbit coupling is added to the collinear state by second variation. In r²SCAN the spin moments within atomic spheres are Fe1 3.27, Fe2 3.28, Pd1 0.36, Pd2 0.38, Pd3 0.37, Pt 0.44 μB. The magnetic atoms are taken to be those of Fe1 and Fe2.", "The easiest direction is b. Spins along c cost 0.41 meV per magnetic atom more, and along a, the hardest, 0.42. The barrier between the first two is K = 2.38 MJ/m³, to within about 0.08 from the k-points and how they are summed.", "In meV per magnetic atom, the energy along c less that along b is made of +0.46 from spin–orbit coupling in second variation with smearing, −0.01 from removing the smearing and −0.04 from the dipolar fields between the atoms (without a sample's shape). Half the change in each element's spin–orbit energy is Fe +0.01, Pd +0.12, Pt +0.32. That splits what two elements cause together equally between them, and would add up to the first part if second order were exact.", "Orbital moments are means over a site's atoms, projected on orthogonalised (Löwdin) atomic orbitals, in second variation, and positive where parallel to the atom's spin.", "The dipolar part is summed over the spin density of the run without spin–orbit coupling. It leaves out each atom's field on itself, taking an atom to be all the points that lie nearest to it.", "In its projected form, r²SCAN sees the spin density only along the direction that is being tested, so a tilt of the spins away from that direction has no exchange field. Symmetry lets the spins cant when they lie along some of these directions. The projected form leaves out the energy of that canting, which can exceed the whole anisotropy, and reverse its sign.", "The finest k-mesh has 3,000 points. The directions' energies are summed on it by tetrahedra, which have no smearing but converge more slowly with the k-mesh. The density, the spin and orbital moments and the elements' shares have a Gaussian smearing of 0.1 eV. The PAW data and the cutoff, of 627 eV, are the defaults of the DFT code."]}, "run_times": {"this_property": ["r²SCAN single point (12 atoms, 375 k-points, spin-polarised): 76 s on 8 vCPUs (Intel Xeon).", "NumPy and SciPy, dipolar sum over the spin density: 9 s on 8 vCPUs (Intel Xeon).", "r²SCAN single point with force-theorem magnetic anisotropy, continued from the converged state (12 atoms, 375 k-points, 3,000-point k-mesh for the non-self-consistent bands, spin-polarised): 11 min on 8 vCPUs (Intel Xeon).", "Together these used 1.7 vCPU-hours."]}}